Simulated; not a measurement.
{"material": "amorphous Pr₀.₈Be₀.₂O₀.₈₅N₀.₃₇ on GaN", "family": "amorphous insulators on GaN and silicon carbide", "design": {"channel": "GaN", "host": "Pr", "guest": "Be", "share": 0.2, "nitrogen": 0.3}, "what": "one periodic stack of amorphous Pr₀.₈Be₀.₂O₀.₈₅N₀.₃₇ and GaN(0001), with two interfaces", "formula": "Be10Ga120Pr40H18N140O49", "method": "Quenched from the melt with the learned potential PET-MAD, and partly relaxed in r²SCAN (our DFT code) with the channel's inner planes held. The barriers use this stack's line-up, HSE06 edges for the channel, and dielectric-dependent PBE0 edges for the vibrating glass. The channel is two mirrored halves, whose backs are capped with hydrogen and face each other across a gap.", "check_against_measurements": {"summary": "Barriers for holes were compared with 18 photoemission values from three groups, mostly of simple oxides on GaN. A change of insulator within one group's values was 0.63 eV off, against 1.03 eV for predicting no change, but among the metal oxides alone it was hardly better than predicting no change. Barriers for electrons failed the same check (1.6 eV off, no better than no change), and oxynitrides, the interface's own dipole and the other properties are unchecked.", "properties": {"barrier for holes": {"bar": "missed, with an error in a change of 0.63 eV, where 0.5 was allowed and predicting no change gives 1.03", "least_change_taken_as_resolved": "0.65 eV"}}, "failed": {"barrier for electrons": "an error in a change of 1.63 eV, against a bar of 0.50 and 1.60 for predicting no change"}}, "known_limit": "Against 12 measured cases on GaN and SiC, ten of this method's conduction edges were within about 0.8 eV, as often high as low. MgO's was about 3 eV too low, and that of an oxide of Al and Ti 1.5 eV too high. So a change in the barrier for electrons between insulators was no better than predicting none. Where our DFT code holds a lanthanide's 4f shell in the core, it uses pslibrary's PAW files with an added f projector. That projector was set by agreement with VASP, so a repeat in VASP isn't wholly independent.", "caveats": ["The learned potential treated Pr as La. DFT has Pr with its 4f shell in the core, so the edges leave out any 4f levels.", "By our own rule, a cell is partly crystallised if its cations' strongest Bragg peak is over half a perfect crystal's. Glassy ones have 0.15 to 0.4 of it, and some lie between.", "The hybrid's gaps of these glasses can miss those of real films by about 2 eV either way. Silica's is 9.9 eV against a measured 8.9 (Afanas'ev and Stesmans, 2000), and MgO's barriers on GaN are 2.3 eV for holes and 0.1 for electrons, against a measured 1.2 and 2.8 (Supardan and colleagues, 2019)."], "quench_ps": 13.8, "partly_crystallised": false, "strongest_bragg_peak_of_the_cations": 0.253, "barriers_ev": {"electrons": 0.752, "holes": -0.689}, "r2scan_gap_at_one_k_point_ev": 1.511, "largest_force_left_ev_angstrom": 0.305, "structure_from_learned_potential": {"lattice_angstrom": [[9.567, 5.524, 0.0], [-9.567, 5.524, 0.0], [0.0, 0.0, 50.028]], "sites_fractional": [["Ga", 0.9907, 0.5031, 0.5647], ["Ga", 0.1874, 0.8351, 0.5608], ["Ga", 0.0025, 0.0009, 0.5637], ["Ga", 0.1689, 0.3356, 0.561], ["Ga", 0.3305, 0.6601, 0.5513], ["Ga", 0.3376, 0.1671, 0.56], ["Ga", 0.4995, 0.4945, 0.5622], ["Ga", 0.6644, 0.8268, 0.5621], ["Ga", 0.5121, 0.0079, 0.5635], ["Ga", 0.661, 0.3339, 0.5628], ["Ga", 0.8345, 0.6637, 0.5535], ["Ga", 0.8371, 0.1764, 0.5601], ["N", 0.162, 0.6599, 0.5474], ["N", 0.3439, 0.0023, 0.5478], ["N", 0.1666, 0.1663, 0.5488], ["N", 0.3351, 0.4962, 0.5464], ["N", 0.4994, 0.8313, 0.5488], ["N", 0.5004, 0.3337, 0.547], ["N", 0.667, 0.6649, 0.5477], ["N", 0.8319, 1.0, 0.55], ["N", 0.6697, 0.1717, 0.5474], ["N", 0.8278, 0.4944, 0.547], ["N", 0.0086, 0.8323, 0.5499], ["N", 0.0049, 0.3422, 0.549], ["Ga", 0.1628, 0.6652, 0.508], ["Ga", 0.3358, 0.001, 0.509], ["Ga", 0.1669, 0.1667, 0.5094], ["Ga", 0.3335, 0.4966, 0.5075], ["Ga", 0.5026, 0.8367, 0.5085], ["Ga", 0.501, 0.3334, 0.5089], ["Ga", 0.6645, 0.6661, 0.5083], ["Ga", 0.8336, 0.0006, 0.5099], ["Ga", 0.6667, 0.1677, 0.5091], ["Ga", 0.8321, 0.4963, 0.5082], ["Ga", 0.0029, 0.8356, 0.5089], ["Ga", 0.0009, 0.3351, 0.5096], ["N", 0.0, 0.5, 0.4961], ["N", 0.1667, 0.8333, 0.4961], ["N", 0.0, 0.0, 0.4961], ["N", 0.1667, 0.3333, 0.4961], ["N", 0.3333, 0.6667, 0.4961], ["N", 0.3333, 0.1667, 0.4961], ["N", 0.5, 0.5, 0.4961], ["N", 0.6667, 0.8333, 0.4961], ["N", 0.5, 0.0, 0.4961], ["N", 0.6667, 0.3333, 0.4961], ["N", 0.8333, 0.6667, 0.4961], ["N", 0.8333, 0.1667, 0.4961], ["Ga", 0.0, 0.5, 0.457], ["Ga", 0.1667, 0.8333, 0.457], ["Ga", 0.0, 0.0, 0.457], ["Ga", 0.1667, 0.3333, 0.457], ["Ga", 0.3333, 0.6667, 0.457], ["Ga", 0.3333, 0.1667, 0.457], ["Ga", 0.5, 0.5, 0.457], ["Ga", 0.6667, 0.8333, 0.457], ["Ga", 0.5, 0.0, 0.457], ["Ga", 0.6667, 0.3333, 0.457], ["Ga", 0.8333, 0.6667, 0.457], ["Ga", 0.8333, 0.1667, 0.457], ["N", 0.1667, 0.6667, 0.4442], ["N", 0.3333, 1.0, 0.4442], ["N", 0.1667, 0.1667, 0.4442], ["N", 0.3333, 0.5, 0.4442], ["N", 0.5, 0.8333, 0.4442], ["N", 0.5, 0.3333, 0.4442], ["N", 0.6667, 0.6667, 0.4442], ["N", 0.8333, 1.0, 0.4442], ["N", 0.6667, 0.1667, 0.4442], ["N", 0.8333, 0.5, 0.4442], ["N", 0.0, 0.8333, 0.4442], ["N", 1.0, 0.3333, 0.4442], ["Ga", 0.1667, 0.6667, 0.4051], ["Ga", 0.3333, 1.0, 0.4051], ["Ga", 0.1667, 0.1667, 0.4051], ["Ga", 0.3333, 0.5, 0.4051], ["Ga", 0.5, 0.8333, 0.4051], ["Ga", 0.5, 0.3333, 0.4051], ["Ga", 0.6667, 0.6667, 0.4051], ["Ga", 0.8333, 1.0, 0.4051], ["Ga", 0.6667, 0.1667, 0.4051], ["Ga", 0.8333, 0.5, 0.4051], ["Ga", 0.0, 0.8333, 0.4051], ["Ga", 1.0, 0.3333, 0.4051], ["N", 0.0, 0.5, 0.3923], ["N", 0.1667, 0.8333, 0.3923], ["N", 0.0, 0.0, 0.3923], ["N", 0.1667, 0.3333, 0.3923], ["N", 0.3333, 0.6667, 0.3923], ["N", 0.3333, 0.1667, 0.3923], ["N", 0.5, 0.5, 0.3923], ["N", 0.6667, 0.8333, 0.3923], ["N", 0.5, 0.0, 0.3923], ["N", 0.6667, 0.3333, 0.3923], ["N", 0.8333, 0.6667, 0.3923], ["N", 0.8333, 0.1667, 0.3923], ["Ga", 0.0, 0.5, 0.3532], ["Ga", 0.1667, 0.8333, 0.3532], ["Ga", 0.0, 0.0, 0.3532], ["Ga", 0.1667, 0.3333, 0.3532], ["Ga", 0.3333, 0.6667, 0.3532], ["Ga", 0.3333, 0.1667, 0.3532], ["Ga", 0.5, 0.5, 0.3532], ["Ga", 0.6667, 0.8333, 0.3532], ["Ga", 0.5, 0.0, 0.3532], ["Ga", 0.6667, 0.3333, 0.3532], ["Ga", 0.8333, 0.6667, 0.3532], ["Ga", 0.8333, 0.1667, 0.3532], ["N", 0.1667, 0.6667, 0.3404], ["N", 0.3333, 1.0, 0.3404], ["N", 0.1667, 0.1667, 0.3404], ["N", 0.3333, 0.5, 0.3404], ["N", 0.5, 0.8333, 0.3404], ["N", 0.5, 0.3333, 0.3404], ["N", 0.6667, 0.6667, 0.3404], ["N", 0.8333, 1.0, 0.3404], ["N", 0.6667, 0.1667, 0.3404], ["N", 0.8333, 0.5, 0.3404], ["N", 0.0, 0.8333, 0.3404], ["N", 1.0, 0.3333, 0.3404], ["H", 0.3333, 1.0, 0.32], ["H", 0.1667, 0.1667, 0.32], ["H", 0.3333, 0.5, 0.32], ["H", 0.5, 0.8333, 0.32], ["H", 0.6667, 0.6667, 0.32], ["H", 0.6667, 0.1667, 0.32], ["H", 0.8333, 0.5, 0.32], ["H", 0.0, 0.8333, 0.32], ["H", 1.0, 0.3333, 0.32], ["Ga", 0.0145, 0.4959, 0.9995], ["Ga", 0.1877, 0.8369, 0.0008], ["Ga", 0.9955, 0.9972, 0.9994], ["Ga", 0.1651, 0.3574, 0.9991], ["Ga", 0.3127, 0.6631, 0.9961], ["Ga", 0.3316, 0.1742, 0.0069], ["Ga", 0.4953, 0.5025, 0.9966], ["Ga", 0.6638, 0.8293, 0.0085], ["Ga", 0.479, 0.9828, 0.9988], ["Ga", 0.6728, 0.3356, 0.9959], ["Ga", 0.841, 0.6652, 0.0008], ["Ga", 0.8272, 0.1579, 0.9986], ["N", 0.1614, 0.6664, 0.0153], ["N", 0.3341, 0.0109, 0.0154], ["N", 0.1619, 0.1749, 0.0099], ["N", 0.3385, 0.5072, 0.0133], ["N", 0.4951, 0.8262, 0.0128], ["N", 0.5048, 0.3387, 0.0111], ["N", 0.6701, 0.6636, 0.0123], ["N", 0.8318, 0.9972, 0.014], ["N", 0.6562, 0.1569, 0.0093], ["N", 0.8407, 0.497, 0.0118], ["N", 0.0109, 0.8372, 0.0111], ["N", 0.9867, 0.3199, 0.014], ["Ga", 0.1662, 0.6657, 0.0529], ["Ga", 0.3334, 1.0, 0.0536], ["Ga", 0.1644, 0.1686, 0.0518], ["Ga", 0.3346, 0.5017, 0.0514], ["Ga", 0.4963, 0.8316, 0.0523], ["Ga", 0.5035, 0.3366, 0.0516], ["Ga", 0.6665, 0.6635, 0.0524], ["Ga", 0.8348, 0.0023, 0.053], ["Ga", 0.6652, 0.1656, 0.0502], ["Ga", 0.8354, 0.4987, 0.0511], ["Ga", 0.0023, 0.8337, 0.0513], ["Ga", 0.9984, 0.3321, 0.0522], ["N", 0.0, 0.5, 0.0647], ["N", 0.1667, 0.8333, 0.0647], ["N", 0.0, 0.0, 0.0647], ["N", 0.1667, 0.3333, 0.0647], ["N", 0.3333, 0.6667, 0.0647], ["N", 0.3333, 0.1667, 0.0647], ["N", 0.5, 0.5, 0.0647], ["N", 0.6667, 0.8333, 0.0647], ["N", 0.5, 0.0, 0.0647], ["N", 0.6667, 0.3333, 0.0647], ["N", 0.8333, 0.6667, 0.0647], ["N", 0.8333, 0.1667, 0.0647], ["Ga", 0.0, 0.5, 0.1038], ["Ga", 0.1667, 0.8333, 0.1038], ["Ga", 0.0, 0.0, 0.1038], ["Ga", 0.1667, 0.3333, 0.1038], ["Ga", 0.3333, 0.6667, 0.1038], ["Ga", 0.3333, 0.1667, 0.1038], ["Ga", 0.5, 0.5, 0.1038], ["Ga", 0.6667, 0.8333, 0.1038], ["Ga", 0.5, 0.0, 0.1038], ["Ga", 0.6667, 0.3333, 0.1038], ["Ga", 0.8333, 0.6667, 0.1038], ["Ga", 0.8333, 0.1667, 0.1038], ["N", 0.1667, 0.6667, 0.1166], ["N", 0.3333, 1.0, 0.1166], ["N", 0.1667, 0.1667, 0.1166], ["N", 0.3333, 0.5, 0.1166], ["N", 0.5, 0.8333, 0.1166], ["N", 0.5, 0.3333, 0.1166], ["N", 0.6667, 0.6667, 0.1166], ["N", 0.8333, 1.0, 0.1166], ["N", 0.6667, 0.1667, 0.1166], ["N", 0.8333, 0.5, 0.1166], ["N", 0.0, 0.8333, 0.1166], ["N", 1.0, 0.3333, 0.1166], ["Ga", 0.1667, 0.6667, 0.1557], ["Ga", 0.3333, 1.0, 0.1557], ["Ga", 0.1667, 0.1667, 0.1557], ["Ga", 0.3333, 0.5, 0.1557], ["Ga", 0.5, 0.8333, 0.1557], ["Ga", 0.5, 0.3333, 0.1557], ["Ga", 0.6667, 0.6667, 0.1557], ["Ga", 0.8333, 1.0, 0.1557], ["Ga", 0.6667, 0.1667, 0.1557], ["Ga", 0.8333, 0.5, 0.1557], ["Ga", 0.0, 0.8333, 0.1557], ["Ga", 1.0, 0.3333, 0.1557], ["N", 0.0, 0.5, 0.1685], ["N", 0.1667, 0.8333, 0.1685], ["N", 0.0, 0.0, 0.1685], ["N", 0.1667, 0.3333, 0.1685], ["N", 0.3333, 0.6667, 0.1685], ["N", 0.3333, 0.1667, 0.1685], ["N", 0.5, 0.5, 0.1685], ["N", 0.6667, 0.8333, 0.1685], ["N", 0.5, 0.0, 0.1685], ["N", 0.6667, 0.3333, 0.1685], ["N", 0.8333, 0.6667, 0.1685], ["N", 0.8333, 0.1667, 0.1685], ["Ga", 0.0, 0.5, 0.2077], ["Ga", 0.1667, 0.8333, 0.2077], ["Ga", 0.0, 0.0, 0.2077], ["Ga", 0.1667, 0.3333, 0.2077], ["Ga", 0.3333, 0.6667, 0.2077], ["Ga", 0.3333, 0.1667, 0.2077], ["Ga", 0.5, 0.5, 0.2077], ["Ga", 0.6667, 0.8333, 0.2077], ["Ga", 0.5, 0.0, 0.2077], ["Ga", 0.6667, 0.3333, 0.2077], ["Ga", 0.8333, 0.6667, 0.2077], ["Ga", 0.8333, 0.1667, 0.2077], ["N", 0.1667, 0.6667, 0.2205], ["N", 0.3333, 1.0, 0.2205], ["N", 0.1667, 0.1667, 0.2205], ["N", 0.3333, 0.5, 0.2205], ["N", 0.5, 0.8333, 0.2205], ["N", 0.5, 0.3333, 0.2205], ["N", 0.6667, 0.6667, 0.2205], ["N", 0.8333, 1.0, 0.2205], ["N", 0.6667, 0.1667, 0.2205], ["N", 0.8333, 0.5, 0.2205], ["N", 0.0, 0.8333, 0.2205], ["N", 1.0, 0.3333, 0.2205], ["H", 0.3333, 1.0, 0.2408], ["H", 0.1667, 0.1667, 0.2408], ["H", 0.3333, 0.5, 0.2408], ["H", 0.5, 0.8333, 0.2408], ["H", 0.6667, 0.6667, 0.2408], ["H", 0.6667, 0.1667, 0.2408], ["H", 0.8333, 0.5, 0.2408], ["H", 0.0, 0.8333, 0.2408], ["H", 1.0, 0.3333, 0.2408], ["O", 0.0948, 0.5024, 0.6741], ["N", 0.9996, 0.9896, 0.6009], ["Pr", 0.8931, 0.2124, 0.8111], ["Pr", 0.0692, 0.6541, 0.8169], ["O", 0.4555, 0.9336, 0.8603], ["Pr", 0.7174, 0.7539, 0.8086], ["N", 0.7024, 0.3683, 0.9589], ["O", 0.5752, 0.1583, 0.9132], ["Be", 0.9357, 0.083, 0.9488], ["O", 0.3766, 0.4817, 0.7585], ["O", 0.6279, 0.524, 0.9111], ["N", 0.6068, 0.3906, 0.8483], ["Pr", 0.4643, 0.9474, 0.811], ["O", 0.0082, 0.1311, 0.9211], ["Be", 0.3425, 0.4699, 0.6098], ["Pr", 0.8779, 0.9943, 0.7515], ["Be", 0.5183, 0.4594, 0.8379], ["O", 0.053, 0.4445, 0.8425], ["Pr", 0.4343, 0.9214, 0.9276], ["O", 0.1479, 0.2616, 0.8148], ["Pr", 0.1946, 0.166, 0.626], ["O", 0.1211, 0.9582, 0.6492], ["N", 0.832, 0.3649, 0.7135], ["O", 0.0033, 0.1955, 0.6471], ["O", 0.2753, 0.3193, 0.9119], ["N", 0.33, 0.8506, 0.9729], ["O", 0.9418, 0.5517, 0.9316], ["Pr", 0.9594, 0.6015, 0.6939], ["N", 0.6568, 0.1703, 0.8162], ["O", 0.1109, 0.0649, 0.8609], ["N", 0.4822, 0.5094, 0.9592], ["N", 0.5479, 0.1034, 0.6953], ["Pr", 0.5971, 0.9046, 0.6883], ["Pr", 0.4313, 0.7317, 0.7575], ["Pr", 0.3146, 0.974, 0.6723], ["Pr", 0.0783, 0.5959, 0.8927], ["Pr", 0.0646, 0.8525, 0.9393], ["O", 0.202, 0.6056, 0.7807], ["O", 0.1912, 0.3673, 0.5981], ["O", 0.8489, 0.6807, 0.6466], ["Be", 0.8007, 0.4178, 0.6153], ["O", 0.8745, 0.997, 0.8027], ["Pr", 0.4846, 0.3153, 0.9331], ["O", 0.3472, 0.5413, 0.6374], ["O", 0.0361, 0.7212, 0.8594], ["Pr", 0.6097, 0.5649, 0.7319], ["Pr", 0.6444, 0.3648, 0.7996], ["Pr", 0.4805, 0.7183, 0.8671], ["O", 0.4849, 0.7447, 0.8125], ["Be", 0.9333, 0.3433, 0.8621], ["Pr", 0.9197, 0.8757, 0.6802], ["Pr", 0.6339, 0.2027, 0.865], ["Pr", 0.9368, 0.247, 0.69], ["N", 0.2215, 0.8339, 0.9082], ["Be", 0.919, 0.6242, 0.7716], ["Be", 0.8263, 0.5285, 0.9516], ["O", 0.4422, 0.2058, 0.6444], ["N", 0.8508, 0.3838, 0.8828], ["Pr", 0.89, 0.9754, 0.8788], ["Pr", 0.0185, 0.785, 0.6147], ["O", 0.9852, 0.6331, 0.7433], ["Pr", 0.0443, 0.4184, 0.628], ["Pr", 0.3152, 0.4853, 0.8035], ["O", 0.7796, 0.6574, 0.7018], ["Pr", 0.8121, 0.0136, 0.6184], ["Pr", 0.3032, 0.5195, 0.9347], ["Pr", 0.7741, 0.59, 0.8757], ["N", 0.6499, 0.3131, 0.6011], ["O", 0.8163, 0.3725, 0.6455], ["O", 0.8983, 0.1856, 0.8598], ["Pr", 0.0066, 0.4303, 0.7503], ["N", 0.1251, 0.8542, 0.7031], ["O", 0.8456, 0.1408, 0.9616], ["O", 0.8412, 0.2173, 0.5974], ["N", 0.7103, 0.7652, 0.8576], ["Pr", 0.3088, 0.5236, 0.6848], ["O", 0.2388, 0.913, 0.8192], ["Be", 0.1685, 0.1739, 0.9238], ["O", 0.5458, 0.3237, 0.7523], ["O", 0.2368, 0.0943, 0.9358], ["Pr", 0.6803, 0.7088, 0.938], ["O", 0.4341, 0.9431, 0.7598], ["O", 0.2305, 0.8192, 0.5965], ["O", 0.3975, 0.4806, 0.8491], ["O", 0.1378, 0.3472, 0.7176], ["O", 0.254, 0.5416, 0.8891], ["O", 0.467, 0.6972, 0.7129], ["O", 0.6625, 0.774, 0.7603], ["O", 0.886, 0.8072, 0.9088], ["Pr", 0.1861, 0.3205, 0.867], ["Pr", 0.6284, 0.3165, 0.674], ["Pr", 0.4157, 0.7997, 0.615], ["Pr", 0.6318, 0.1773, 0.7393], ["N", 0.954, 0.5323, 0.6008], ["O", 0.3519, 0.1623, 0.5962], ["O", 0.95, 0.9684, 0.9636], ["O", 0.5094, 0.7572, 0.9176], ["N", 0.8351, 0.0092, 0.7056], ["Pr", 0.8178, 0.2936, 0.9297], ["Be", 0.6814, 0.182, 0.6017], ["Be", 0.488, 0.2295, 0.6133], ["O", 0.8832, 0.4775, 0.7865], ["O", 0.4452, 0.4136, 0.6996], ["O", 0.7014, 0.8481, 0.654], ["O", 0.8425, 0.6658, 0.9637], ["N", 0.9462, 0.752, 0.7906], ["N", 0.5689, 0.0175, 0.6002], ["Pr", 0.6225, 0.6262, 0.6317], ["O", 0.8563, 0.1949, 0.7623], ["N", 0.1268, 0.0595, 0.759], ["Pr", 0.2355, 0.9443, 0.8679], ["O", 0.3938, 0.8258, 0.6592], ["Pr", 0.1645, 0.8706, 0.7482], ["Pr", 0.1006, 0.0243, 0.8065], ["Pr", 0.2898, 0.2732, 0.737], ["N", 0.1533, 0.491, 0.9729], ["N", 0.4834, 0.4922, 0.5985], ["O", 0.6478, 0.7956, 0.5989], ["O", 0.5432, 0.5062, 0.8071]]}, "structure_after_r2scan": {"lattice_angstrom": [[9.567, 5.524, 0.0], [-9.567, 5.524, 0.0], [0.0, 0.0, 50.028]], "sites_fractional": [["Ga", 0.99, 0.5069, 0.5649], ["Ga", 0.1883, 0.8355, 0.5616], ["Ga", 0.0041, 0.0055, 0.5637], ["Ga", 0.1684, 0.3391, 0.5613], ["Ga", 0.3323, 0.6636, 0.5529], ["Ga", 0.338, 0.1686, 0.5607], ["Ga", 0.4989, 0.4961, 0.5628], ["Ga", 0.6687, 0.8289, 0.5614], ["Ga", 0.5128, 0.0072, 0.5643], ["Ga", 0.6608, 0.3349, 0.5628], ["Ga", 0.8364, 0.6636, 0.5552], ["Ga", 0.8373, 0.1791, 0.5605], ["N", 0.1633, 0.662, 0.5475], ["N", 0.3441, 0.0035, 0.5483], ["N", 0.1688, 0.1707, 0.5488], ["N", 0.335, 0.4989, 0.5467], ["N", 0.5019, 0.8329, 0.5488], ["N", 0.4998, 0.3349, 0.5473], ["N", 0.6687, 0.6646, 0.5476], ["N", 0.8343, 0.0041, 0.5495], ["N", 0.6695, 0.1724, 0.5475], ["N", 0.8274, 0.4948, 0.5467], ["N", 0.0096, 0.8343, 0.5505], ["N", 0.0045, 0.3445, 0.549], ["Ga", 0.1633, 0.6652, 0.5085], ["Ga", 0.336, 0.0014, 0.5096], ["Ga", 0.1675, 0.1676, 0.5097], ["Ga", 0.3336, 0.4975, 0.5081], ["Ga", 0.5023, 0.8364, 0.5088], ["Ga", 0.5008, 0.3336, 0.5092], ["Ga", 0.6653, 0.6657, 0.5087], ["Ga", 0.834, 0.0015, 0.51], ["Ga", 0.6666, 0.1678, 0.5094], ["Ga", 0.8319, 0.4967, 0.5084], ["Ga", 0.0029, 0.8353, 0.5095], ["Ga", 0.0008, 0.3355, 0.5099], ["N", 0.0, 0.5, 0.4961], ["N", 0.1667, 0.8333, 0.4961], ["N", 0.0, 0.0, 0.4961], ["N", 0.1667, 0.3333, 0.4961], ["N", 0.3333, 0.6667, 0.4961], ["N", 0.3333, 0.1667, 0.4961], ["N", 0.5, 0.5, 0.4961], ["N", 0.6667, 0.8333, 0.4961], ["N", 0.5, 0.0, 0.4961], ["N", 0.6667, 0.3333, 0.4961], ["N", 0.8333, 0.6667, 0.4961], ["N", 0.8333, 0.1667, 0.4961], ["Ga", 0.0, 0.5, 0.457], ["Ga", 0.1667, 0.8333, 0.457], ["Ga", 0.0, 0.0, 0.457], ["Ga", 0.1667, 0.3333, 0.457], ["Ga", 0.3333, 0.6667, 0.457], ["Ga", 0.3333, 0.1667, 0.457], ["Ga", 0.5, 0.5, 0.457], ["Ga", 0.6667, 0.8333, 0.457], ["Ga", 0.5, 0.0, 0.457], ["Ga", 0.6667, 0.3333, 0.457], ["Ga", 0.8333, 0.6667, 0.457], ["Ga", 0.8333, 0.1667, 0.457], ["N", 0.1667, 0.6667, 0.4442], ["N", 0.3333, 1.0, 0.4442], ["N", 0.1667, 0.1667, 0.4442], ["N", 0.3333, 0.5, 0.4442], ["N", 0.5, 0.8333, 0.4442], ["N", 0.5, 0.3333, 0.4442], ["N", 0.6667, 0.6667, 0.4442], ["N", 0.8333, 1.0, 0.4442], ["N", 0.6667, 0.1667, 0.4442], ["N", 0.8333, 0.5, 0.4442], ["N", 0.0, 0.8333, 0.4442], ["N", 1.0, 0.3333, 0.4442], ["Ga", 0.1667, 0.6667, 0.4051], ["Ga", 0.3333, 1.0, 0.4051], ["Ga", 0.1667, 0.1667, 0.4051], ["Ga", 0.3333, 0.5, 0.4051], ["Ga", 0.5, 0.8333, 0.4051], ["Ga", 0.5, 0.3333, 0.4051], ["Ga", 0.6667, 0.6667, 0.4051], ["Ga", 0.8333, 1.0, 0.4051], ["Ga", 0.6667, 0.1667, 0.4051], ["Ga", 0.8333, 0.5, 0.4051], ["Ga", 0.0, 0.8333, 0.4051], ["Ga", 1.0, 0.3333, 0.4051], ["N", 0.0, 0.5, 0.3923], ["N", 0.1667, 0.8333, 0.3923], ["N", 0.0, 0.0, 0.3923], ["N", 0.1667, 0.3333, 0.3923], ["N", 0.3333, 0.6667, 0.3923], ["N", 0.3333, 0.1667, 0.3923], ["N", 0.5, 0.5, 0.3923], ["N", 0.6667, 0.8333, 0.3923], ["N", 0.5, 0.0, 0.3923], ["N", 0.6667, 0.3333, 0.3923], ["N", 0.8333, 0.6667, 0.3923], ["N", 0.8333, 0.1667, 0.3923], ["Ga", 0.0, 0.5, 0.3532], ["Ga", 0.1667, 0.8333, 0.3532], ["Ga", 0.0, 0.0, 0.3532], ["Ga", 0.1667, 0.3333, 0.3532], ["Ga", 0.3333, 0.6667, 0.3532], ["Ga", 0.3333, 0.1667, 0.3532], ["Ga", 0.5, 0.5, 0.3532], ["Ga", 0.6667, 0.8333, 0.3532], ["Ga", 0.5, 0.0, 0.3532], ["Ga", 0.6667, 0.3333, 0.3532], ["Ga", 0.8333, 0.6667, 0.3532], ["Ga", 0.8333, 0.1667, 0.3532], ["N", 0.1667, 0.6667, 0.3404], ["N", 0.3333, 1.0, 0.3404], ["N", 0.1667, 0.1667, 0.3404], ["N", 0.3333, 0.5, 0.3404], ["N", 0.5, 0.8333, 0.3404], ["N", 0.5, 0.3333, 0.3404], ["N", 0.6667, 0.6667, 0.3404], ["N", 0.8333, 1.0, 0.3404], ["N", 0.6667, 0.1667, 0.3404], ["N", 0.8333, 0.5, 0.3404], ["N", 0.0, 0.8333, 0.3404], ["N", 1.0, 0.3333, 0.3404], ["H", 0.3333, 1.0, 0.32], ["H", 0.1667, 0.1667, 0.32], ["H", 0.3333, 0.5, 0.32], ["H", 0.5, 0.8333, 0.32], ["H", 0.6667, 0.6667, 0.32], ["H", 0.6667, 0.1667, 0.32], ["H", 0.8333, 0.5, 0.32], ["H", 0.0, 0.8333, 0.32], ["H", 1.0, 0.3333, 0.32], ["Ga", 0.0176, 0.4985, 0.9988], ["Ga", 0.1906, 0.8396, 0.0001], ["Ga", 0.9927, 0.9971, 0.9991], ["Ga", 0.1668, 0.3572, 0.999], ["Ga", 0.3145, 0.6573, 0.997], ["Ga", 0.3304, 0.1736, 0.0055], ["Ga", 0.4962, 0.5039, 0.9966], ["Ga", 0.6647, 0.8307, 0.0078], ["Ga", 0.4784, 0.9853, 0.9981], ["Ga", 0.6716, 0.3367, 0.9959], ["Ga", 0.8423, 0.6669, 0.0001], ["Ga", 0.8274, 0.1608, 0.9984], ["N", 0.1647, 0.6691, 0.015], ["N", 0.3345, 0.0124, 0.0156], ["N", 0.1607, 0.1743, 0.0099], ["N", 0.3393, 0.5049, 0.0142], ["N", 0.4946, 0.8263, 0.0121], ["N", 0.5032, 0.3386, 0.0112], ["N", 0.6721, 0.6656, 0.0123], ["N", 0.8309, 0.9994, 0.014], ["N", 0.6565, 0.1581, 0.0096], ["N", 0.8423, 0.499, 0.0116], ["N", 0.0118, 0.8387, 0.0109], ["N", 0.9885, 0.3229, 0.0138], ["Ga", 0.1661, 0.6662, 0.0526], ["Ga", 0.3334, 0.0005, 0.0534], ["Ga", 0.1645, 0.1687, 0.0514], ["Ga", 0.3346, 0.5011, 0.0518], ["Ga", 0.4961, 0.8316, 0.0519], ["Ga", 0.5026, 0.3359, 0.0512], ["Ga", 0.6668, 0.6637, 0.0521], ["Ga", 0.8347, 0.0026, 0.0528], ["Ga", 0.665, 0.1657, 0.0499], ["Ga", 0.8357, 0.4992, 0.0507], ["Ga", 0.0027, 0.834, 0.0508], ["Ga", 0.9984, 0.3325, 0.0519], ["N", 0.0, 0.5, 0.0647], ["N", 0.1667, 0.8333, 0.0647], ["N", 0.0, 0.0, 0.0647], ["N", 0.1667, 0.3333, 0.0647], ["N", 0.3333, 0.6667, 0.0647], ["N", 0.3333, 0.1667, 0.0647], ["N", 0.5, 0.5, 0.0647], ["N", 0.6667, 0.8333, 0.0647], ["N", 0.5, 0.0, 0.0647], ["N", 0.6667, 0.3333, 0.0647], ["N", 0.8333, 0.6667, 0.0647], ["N", 0.8333, 0.1667, 0.0647], ["Ga", 0.0, 0.5, 0.1038], ["Ga", 0.1667, 0.8333, 0.1038], ["Ga", 0.0, 0.0, 0.1038], ["Ga", 0.1667, 0.3333, 0.1038], ["Ga", 0.3333, 0.6667, 0.1038], ["Ga", 0.3333, 0.1667, 0.1038], ["Ga", 0.5, 0.5, 0.1038], ["Ga", 0.6667, 0.8333, 0.1038], ["Ga", 0.5, 0.0, 0.1038], ["Ga", 0.6667, 0.3333, 0.1038], ["Ga", 0.8333, 0.6667, 0.1038], ["Ga", 0.8333, 0.1667, 0.1038], ["N", 0.1667, 0.6667, 0.1166], ["N", 0.3333, 1.0, 0.1166], ["N", 0.1667, 0.1667, 0.1166], ["N", 0.3333, 0.5, 0.1166], ["N", 0.5, 0.8333, 0.1166], ["N", 0.5, 0.3333, 0.1166], ["N", 0.6667, 0.6667, 0.1166], ["N", 0.8333, 1.0, 0.1166], ["N", 0.6667, 0.1667, 0.1166], ["N", 0.8333, 0.5, 0.1166], ["N", 0.0, 0.8333, 0.1166], ["N", 1.0, 0.3333, 0.1166], ["Ga", 0.1667, 0.6667, 0.1557], ["Ga", 0.3333, 1.0, 0.1557], ["Ga", 0.1667, 0.1667, 0.1557], ["Ga", 0.3333, 0.5, 0.1557], ["Ga", 0.5, 0.8333, 0.1557], ["Ga", 0.5, 0.3333, 0.1557], ["Ga", 0.6667, 0.6667, 0.1557], ["Ga", 0.8333, 1.0, 0.1557], ["Ga", 0.6667, 0.1667, 0.1557], ["Ga", 0.8333, 0.5, 0.1557], ["Ga", 0.0, 0.8333, 0.1557], ["Ga", 1.0, 0.3333, 0.1557], ["N", 0.0, 0.5, 0.1685], ["N", 0.1667, 0.8333, 0.1685], ["N", 0.0, 0.0, 0.1685], ["N", 0.1667, 0.3333, 0.1685], ["N", 0.3333, 0.6667, 0.1685], ["N", 0.3333, 0.1667, 0.1685], ["N", 0.5, 0.5, 0.1685], ["N", 0.6667, 0.8333, 0.1685], ["N", 0.5, 0.0, 0.1685], ["N", 0.6667, 0.3333, 0.1685], ["N", 0.8333, 0.6667, 0.1685], ["N", 0.8333, 0.1667, 0.1685], ["Ga", 0.0, 0.5, 0.2077], ["Ga", 0.1667, 0.8333, 0.2077], ["Ga", 0.0, 0.0, 0.2077], ["Ga", 0.1667, 0.3333, 0.2077], ["Ga", 0.3333, 0.6667, 0.2077], ["Ga", 0.3333, 0.1667, 0.2077], ["Ga", 0.5, 0.5, 0.2077], ["Ga", 0.6667, 0.8333, 0.2077], ["Ga", 0.5, 0.0, 0.2077], ["Ga", 0.6667, 0.3333, 0.2077], ["Ga", 0.8333, 0.6667, 0.2077], ["Ga", 0.8333, 0.1667, 0.2077], ["N", 0.1667, 0.6667, 0.2205], ["N", 0.3333, 1.0, 0.2205], ["N", 0.1667, 0.1667, 0.2205], ["N", 0.3333, 0.5, 0.2205], ["N", 0.5, 0.8333, 0.2205], ["N", 0.5, 0.3333, 0.2205], ["N", 0.6667, 0.6667, 0.2205], ["N", 0.8333, 1.0, 0.2205], ["N", 0.6667, 0.1667, 0.2205], ["N", 0.8333, 0.5, 0.2205], ["N", 0.0, 0.8333, 0.2205], ["N", 1.0, 0.3333, 0.2205], ["H", 0.3333, 1.0, 0.2408], ["H", 0.1667, 0.1667, 0.2408], ["H", 0.3333, 0.5, 0.2408], ["H", 0.5, 0.8333, 0.2408], ["H", 0.6667, 0.6667, 0.2408], ["H", 0.6667, 0.1667, 0.2408], ["H", 0.8333, 0.5, 0.2408], ["H", 0.0, 0.8333, 0.2408], ["H", 1.0, 0.3333, 0.2408], ["O", 0.0966, 0.4991, 0.6743], ["N", 0.0057, 0.0034, 0.6008], ["Pr", 0.8873, 0.2205, 0.8104], ["Pr", 0.0614, 0.647, 0.8162], ["O", 0.4416, 0.9307, 0.8594], ["Pr", 0.7195, 0.7615, 0.8081], ["N", 0.6928, 0.3697, 0.9593], ["O", 0.5584, 0.16, 0.9128], ["Be", 0.9285, 0.0832, 0.949], ["O", 0.369, 0.4886, 0.758], ["O", 0.626, 0.5264, 0.9106], ["N", 0.6009, 0.4029, 0.8485], ["Pr", 0.459, 0.9573, 0.8106], ["O", 0.0036, 0.1284, 0.9217], ["Be", 0.3358, 0.4785, 0.6099], ["Pr", 0.89, 0.0016, 0.7511], ["Be", 0.5134, 0.4715, 0.8374], ["O", 0.0423, 0.4476, 0.8431], ["Pr", 0.4244, 0.9226, 0.9267], ["O", 0.1556, 0.2808, 0.8164], ["Pr", 0.1934, 0.1802, 0.6261], ["O", 0.1238, 0.9771, 0.6506], ["N", 0.8584, 0.3693, 0.7168], ["O", 0.9984, 0.2042, 0.6465], ["O", 0.2711, 0.3246, 0.9123], ["N", 0.331, 0.8652, 0.9715], ["O", 0.9385, 0.5354, 0.9331], ["Pr", 0.9761, 0.5985, 0.6985], ["N", 0.6561, 0.1811, 0.8163], ["O", 0.1227, 0.0753, 0.861], ["N", 0.4839, 0.5175, 0.9597], ["N", 0.5523, 0.126, 0.698], ["Pr", 0.5891, 0.9177, 0.6895], ["Pr", 0.4443, 0.745, 0.758], ["Pr", 0.3177, 0.0022, 0.6756], ["Pr", 0.0651, 0.5916, 0.8929], ["Pr", 0.0647, 0.8642, 0.9394], ["O", 0.2162, 0.622, 0.7822], ["O", 0.1845, 0.3766, 0.5984], ["O", 0.8441, 0.722, 0.6444], ["Be", 0.7969, 0.4296, 0.6153], ["O", 0.8879, 0.0035, 0.8026], ["Pr", 0.4799, 0.3203, 0.9331], ["O", 0.3395, 0.5487, 0.6376], ["O", 0.0242, 0.713, 0.859], ["Pr", 0.6209, 0.5775, 0.7328], ["Pr", 0.6677, 0.3998, 0.8006], ["Pr", 0.4806, 0.7293, 0.8679], ["O", 0.4948, 0.7653, 0.8089], ["Be", 0.9255, 0.3392, 0.8623], ["Pr", 0.9306, 0.8714, 0.6823], ["Pr", 0.6205, 0.2152, 0.8642], ["Pr", 0.9439, 0.2437, 0.6907], ["N", 0.2106, 0.8337, 0.9084], ["Be", 0.9161, 0.5862, 0.771], ["Be", 0.8249, 0.526, 0.952], ["O", 0.4455, 0.234, 0.6452], ["N", 0.8378, 0.3749, 0.8828], ["Pr", 0.8988, 0.9839, 0.8784], ["Pr", 0.026, 0.807, 0.6157], ["O", 0.0132, 0.6348, 0.7462], ["Pr", 0.0385, 0.4268, 0.6291], ["Pr", 0.3207, 0.5027, 0.8037], ["O", 0.7819, 0.6302, 0.6998], ["Pr", 0.809, 0.0188, 0.619], ["Pr", 0.3067, 0.5287, 0.9343], ["Pr", 0.7691, 0.6014, 0.8742], ["N", 0.6481, 0.3159, 0.6009], ["O", 0.8144, 0.3982, 0.646], ["O", 0.914, 0.1923, 0.8603], ["Pr", 0.0394, 0.4281, 0.7508], ["N", 0.1249, 0.8667, 0.7052], ["O", 0.8434, 0.1479, 0.9614], ["O", 0.8428, 0.224, 0.5977], ["N", 0.7119, 0.7773, 0.858], ["Pr", 0.3143, 0.5235, 0.6853], ["O", 0.2219, 0.9072, 0.8165], ["Be", 0.1658, 0.1829, 0.9255], ["O", 0.5684, 0.3552, 0.7533], ["O", 0.2334, 0.1108, 0.9412], ["Pr", 0.6821, 0.7099, 0.937], ["O", 0.4338, 0.9496, 0.7607], ["O", 0.2327, 0.8181, 0.597], ["O", 0.398, 0.5, 0.8492], ["O", 0.1493, 0.3391, 0.7159], ["O", 0.2476, 0.5504, 0.8894], ["O", 0.4649, 0.7056, 0.7124], ["O", 0.6752, 0.7825, 0.7595], ["O", 0.8909, 0.8114, 0.9085], ["Pr", 0.184, 0.3311, 0.8663], ["Pr", 0.6268, 0.3415, 0.676], ["Pr", 0.4183, 0.8146, 0.6205], ["Pr", 0.6563, 0.204, 0.7408], ["N", 0.9481, 0.5445, 0.6001], ["O", 0.3504, 0.1675, 0.5969], ["O", 0.9327, 0.9628, 0.964], ["O", 0.5097, 0.7628, 0.9174], ["N", 0.8316, 0.0019, 0.7043], ["Pr", 0.7974, 0.2861, 0.9289], ["Be", 0.6823, 0.1871, 0.6018], ["Be", 0.4881, 0.2474, 0.6139], ["O", 0.9, 0.4451, 0.7854], ["O", 0.4552, 0.4183, 0.6997], ["O", 0.6337, 0.8528, 0.6491], ["O", 0.8491, 0.6687, 0.9632], ["N", 0.8772, 0.6692, 0.7929], ["N", 0.5767, 0.0209, 0.6002], ["Pr", 0.6165, 0.6432, 0.6314], ["O", 0.8737, 0.1947, 0.7621], ["N", 0.139, 0.0663, 0.7605], ["Pr", 0.2211, 0.9295, 0.8661], ["O", 0.3725, 0.8429, 0.6627], ["Pr", 0.1831, 0.8797, 0.7499], ["Pr", 0.1156, 0.0588, 0.8081], ["Pr", 0.3074, 0.2805, 0.7378], ["N", 0.1629, 0.4963, 0.9733], ["N", 0.4748, 0.494, 0.5989], ["O", 0.6724, 0.8021, 0.5974], ["O", 0.5388, 0.5158, 0.8069]]}, "definitions": "The barrier for holes is the channel's valence edge less the insulator's, and that for electrons is the insulator's conduction edge less the channel's. By our own rule, the glass's valence edge passes over one filled level for every 20 anions, which in oxides usually puts it 0.2 to 0.7 eV under the highest, and with nitrogen can put it further. Its conduction edge passes over up to as many empty levels that are spread over fewer than ten atoms.", "run_times": ["r²SCAN and HSE06 on the channel's crystal in our DFT code (4 atoms): 11 s on 16 vCPUs (Intel Xeon).", "melt, quench and vibrations of the glass with PET-MAD, 6 runs (100 atoms): 1,668 to 1,767 s each on 4 vCPUs (AMD EPYC).", "r²SCAN relaxation of the glass in our DFT code, 6 runs (100 atoms): 410 to 947 s each on 16 vCPUs (AMD EPYC, Intel Xeon).", "levels of the glass in our DFT code, once with HSE06 and twice with dielectric-dependent PBE0, 6 runs (100 atoms): 228 to 587 s each on 16 vCPUs (AMD EPYC, Intel Xeon).", "melt and quench of the insulator on the channel with PET-MAD, 10 runs (287 atoms): 1,075 to 1,785 s each on 16 vCPUs (AMD EPYC).", "r²SCAN relaxation of the stack in our DFT code, 10 runs (377 atoms): 597 to 1,697 s each on 16 vCPUs (AMD EPYC, Intel Xeon)."]}